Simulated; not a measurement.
{"formula": "MgPSeS2", "space_group": "C2/m", "property": "point defect", "of": {"defect": "Mg vacancy"}, "method": {"name": "DD-RSH-CAM supercell at one k-point, with the atoms held where r²SCAN+rVV10 left them after a search in PBEsol, and corrected for its size", "program": "VASP 6.6.1, with our DFT code for the band gap and the permittivities, and pydefect 0.10.1 for the correction"}, "notes": ["Charges from +2 to −2 were calculated, in a supercell of 50 atoms whose images lie 10.6 Å apart. There, at one mean-value k-point, away from Γ, VASP relaxed 18 defect structures with PBEsol, and then, with r²SCAN+rVV10, the best at each charge that the defect held. A relaxation stops, often at its first step in the second functional, once it is predicted to gain under 4 meV more in the first or 8 meV in the second, and that gain is counted. One that runs out of steps may have up to 50 meV left. The size correction (after Kumagai and Oba) uses a static permittivity of 4.5 to 9.5 by axis.", "The remaining notes are on the crystal's structure and ground state.", "The gap in r²SCAN+rVV10 is typically 20 to 30% too narrow, by our tests."], "caution": "Some of these results are doubtful; see the notes after them.", "structure": {"cell": {"a": 6.222, "b": 10.607, "c": 6.987, "beta": 106.26}, "sites": [["Mg", "4g", 0, 0.1696, 0], ["P", "4i", 0.4397, 0, 0.836], ["Se", "4i", 0.2545, 0, 0.2606], ["S", "8j", 0.2409, 0.3385, 0.239]], "relaxed_in": "r²SCAN+rVV10", "starting_structure": "a calculated one from the Open Quantum Materials Database"}, "values": {"stable_charges": null, "transition_levels": null}, "ground_state": {"method": "r²SCAN+rVV10", "program": "our DFT code", "energy_above_hull_meV_per_atom": 5, "magnetic_order": "none"}, "notes_on_the_results": {"notes": ["VASP then ran DD-RSH-CAM on five of the defect's structures and on the perfect cell, with the atoms held. Those are the states that were stable in r²SCAN or might become so, and the hybrid hasn't tested any other charge. The valence-band top is the perfect cell's highest level, moved by r²SCAN's step from its k-point to the true top, and the gap of 4.1 eV is DD-RSH-CAM's by our DFT code. DD-RSH-CAM's share of exact exchange falls from 100% at short range to 20% at long range, which is the inverse of the crystal's electronic permittivity, and is half way between at 0.4 Å.", "Its levels in DD-RSH-CAM aren't settled, since not every run finished soundly.", "Counting from the valence-band top, the study from r²SCAN+rVV10's energies, in HSE06's gap of 3.4 eV, has (+2/+1) at 0.09 eV; (+1/0) at 0.57 eV; (0/−1) at 0.84 eV; (−1/−2) at 1.22 eV. That puts (+2/+1) 3.36 eV, (+1/0) 2.87 eV, (0/−1) 2.61 eV and (−1/−2) 2.23 eV below HSE06's conduction-band bottom.", "These further numbers aren't settled. By DD-RSH-CAM's own states, at +2, +1, 0 and −2, (+2/+1) lies 0.15 eV above the valence-band top, (+1/0) lies 0.68 eV above the valence-band top and (0/−2) lies 1.38 eV above the valence-band top."], "on_the_method": {"known_error": "This sort of defect wasn't checked systematically, but donors' levels deeper than 0.1 eV were 0.4 eV from measured ones on average, and anion vacancies' 0.2 eV."}}, "run_times": {"this_property": ["Our DFT code, r²SCAN DFPT permittivity and Born charges with their ground state (10 atoms, 84 k-points, further k-points of its own for the field's response): 22 s on 16 vCPUs (AMD EPYC).", "Our DFT code, RPA@r²SCAN dielectric matrix at one q-point with its ground state (10 atoms, 3 k-points, 923 empty bands, 150 eV screening cutoff): 15 s on 16 vCPUs (Intel Xeon).", "Our DFT code, DD-RSH-CAM single point (10 atoms, 45 k-points): 50 s on 16 vCPUs (Intel Xeon).", "Our DFT code, DD-RSH-CAM's screened stand-in single point with band energies (10 atoms, 45 k-points, bands at 3 k-points): 1.7 min on 16 vCPUs (Intel Xeon).", "Our DFT code, r²SCAN single point, 2 runs (10 atoms): 9 s (45 k-points) and 19 s (180 k-points) on 4 vCPUs (AMD EPYC).", "Our DFT code, r²SCAN single point with band energies (10 atoms, 45 k-points, bands at 99 k-points): 7 s on 16 vCPUs (AMD EPYC).", "Our DFT code, r²SCAN single point with band energies, 2 runs (10 atoms, 45 k-points): 10 s (bands at 11 k-points) and 13 s (bands at 33 k-points) on 4 vCPUs (AMD EPYC).", "Our DFT code, HSE06 single point with band energies (10 atoms, 45 k-points, bands at 3 k-points): 38 s on 16 vCPUs (AMD EPYC).", "Our DFT code, r²SCAN single point with band energies (10 atoms, 100 k-points, bands at 4 k-points): 13 s on 4 vCPUs (Intel Xeon).", "Our DFT code, r²SCAN DFPT Γ-point phonons, permittivity and Born charges with their ground state (10 atoms, 84 k-points, further k-points of its own for the field's response): 57 s on 16 vCPUs (Intel Xeon).", "pydefect, finite-size charge corrections, 20 runs: 2 to 3 s each on 4 vCPUs, summing to 46 s.", "Its runs, timed or not, include those on the perfect crystal, and the semilocal search for the defect's structures."]}}